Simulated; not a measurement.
{"formula": "Gd6WO12", "space_group": "R-3", "property": "Bader charges", "method": {"name": "r²SCAN, with Bader's analysis of the density", "program": "our DFT code", "known_error": "In our tests on over 100 crystals, our DFT code's and VASP's mean charges of an element differed by 0.01 e in the median, and by about 0.3 e at most, in perchlorates, where our DFT code's match a calculation with all the electrons."}, "notes": ["Sites are numbered by element in the order of the structure's list, and are given only where an element's atoms differ by 0.05 e or more.", "A Bader charge is not an oxidation state: in a salt it's usually smaller, and in an alloy it also counts how the atoms share the space.", "Our own script averages the atoms' charges, and gives any maximum of the density on a bond between two like atoms of a non-metal or metalloid to those atoms.", "The values leave out spin–orbit coupling.", "The remaining notes are on the crystal's structure and ground state.", "In a wide-gap oxide of Ti, V, Nb, Ta, Mo or W, the gap in r²SCAN is typically 0 to 15% below the measured edge of absorption, by our tests.", "With spin–orbit coupling a gap in r²SCAN is usually too narrow, so it needn't be nearer the real one than the gap without.", "r²SCAN can choose the wrong magnetic order, or give one to a crystal that really has none."], "values": {"mean_charges_e": {"Gd": 2.15, "W": 3.16, "O": -1.34}, "charges_of_unlike_sites_e": {"O1": -1.38, "O2": -1.3}, "mean_basin_volumes_Å3": {"Gd": 14.6, "W": 8.8, "O": 14.3}}, "structure": {"cell": {"a": 9.896, "c": 9.472}, "sites": [["Gd", "18f", 0.0441, 0.2558, 0.6448], ["W", "3a", 0, 0, 0], ["O", "18f", 0.034, 0.2242, 0.4013], ["O", "18f", 0.0386, 0.1808, 0.8893]], "relaxed_in": "r²SCAN", "starting_structure": "a calculated one from the Materials Project"}, "ground_state": {"method": "r²SCAN", "program": "our DFT code", "energy_above_hull_meV_per_atom": 0, "magnetic_order": "antiferromagnetic"}, "run_times": {"this_property": ["Our DFT code, r²SCAN single point with Bader charges (19 atoms, 160 k-points, spin-polarised): 35 s on 16 vCPUs (AMD EPYC)."]}}